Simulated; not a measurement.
{"formula": "LiY2Ti2O5S2", "space_group": "Immm", "property": "magnetic moments under pressure", "method": {"name": "r²SCAN, from cells of slightly less and more volume with the shape and atoms relaxed, at 0 K", "program": "dft", "known_error": "In our tests of r²SCAN on three strongly magnetic metals, the net moment's fall with pressure was within 12% of the measured one in two of them, but three times too small in YFe₂, and in 29 crystals whose d ln m/d ln V was 1 or more, another meta-GGA found no magnetic order in half, and typically differed by a factor of two in the rest."}, "notes": ["The remaining notes are on the crystal's structure and ground state.", "Without a U, r²SCAN can turn an insulating oxide or halide with moments into a metal."], "caution": "The crystal's structure or ground state is in some doubt; see the notes after the results.", "structure": {"cell": {"a": 3.839, "b": 3.929, "c": 22.213}, "sites": [["Li", "2a", 0, 0, 0], ["Y", "4j", 0.5, 0, 0.1642], ["Ti", "4j", 0.5, 0, 0.415], ["O", "2d", 0.5, 0, 0.5], ["O", "4i", 0, 0, 0.0925], ["O", "4i", 0, 0, 0.3978], ["S", "4j", 0.5, 0, 0.2957]], "relaxed_in": "r²SCAN", "starting_structure": "a measured one from the Crystallography Open Database"}, "values": {"log_moment_slope_with_log_volume": 2.35, "hydrostatic_bulk_modulus_GPa": 136}, "ground_state": {"method": "r²SCAN", "program": "dft", "energy_above_hull_meV_per_atom": 46, "magnetic_order": "ferromagnetic", "kind_of_order_is_decided_in_this_method": false}, "notes_on_the_results": {"notes": ["With 2% less and more volume (steps of 0.02 in ln V), and the shape and atoms relaxed, in the same magnetic order, the pressure changes by +2.88 and −2.56 GPa, which is a bulk modulus of 136 GPa. Each 1% of volume changes a by 0.31%, b by 0.22% and c by 0.47%.", "The integral of the spin density's size, which is 0.08 μB per atom, changes by −4.85% when squeezed and by +4.56% when stretched, so d ln m/d ln V is 2.35. The net moment changes by −0.034 and +0.032 μB per formula unit.", "The remaining notes are on the crystal's structure and ground state.", "The magnetic order is undecided, since the lowest states are too close to rank with confidence. DFT often gives a metal weak moments that the real one lacks, so this one's may not be real.", "The ground state's Fermi level lies about 0.8 eV above a gap of about 1.4 eV, with 1 electron between them for every 12 atoms."]}, "run_times": {"this_property": ["r²SCAN relaxation in a fixed cell, 6 runs (12 atoms, 640 k-points, spin-polarised): from 30 s (3 steps) to 60 s (6 steps) on 16 vCPUs (AMD EPYC), summing to 4.2 min."]}}